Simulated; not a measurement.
{"fragment": "CH3CC", "formula": "C3H3", "face": "ε-TaN(10-11)", "about": "Part of a network of reactions for the thermal atomic layer deposition of TaN on itself. The slab was cut from the crystal at rev-vdW-DF2's lattice (a = 5.210, c = 2.913 Å), and is 9.2 Å thick, with its lowest 58% of atoms held and N outermost. In rev-vdW-DF2 it had the lowest surface energy of 12 endings with the film's own formula, of 4 low-index faces that aren't polar, each in its smallest cell. In rev-vdW-DF2's tests of this slab with Cl, CO and an adatom, a finer k-mesh than the energies' moved an energy of adsorption by up to 0.02 eV (0.7%), a wider cell (where the site was the same) by 0.006 eV (0.3%), and more held layers by 0.03 eV (1.1%), where the percentages are of those energies' mean size. Vibrations are taken on a rigid slab, so by the reduced mass the stretch of a bond to one of its N, other than H's, can be a quarter or more too low. The film is taken to be this form of the crystal, though it may grow in another, or be amorphous.", "method": "Plane-wave PAW DFT. rev-vdW-DF2 made the structures and vibrations, from starts that learned potentials proposed, and r²SCAN+rVV10, optB88-vdW and RPBE are single points on those structures. optB88-vdW is close kin to rev-vdW-DF2, so their agreement shows little, and RPBE has no dispersion, so it binds large fragments too weakly. A star marks what is adsorbed. Each fragment is alone in its cell on a clean face, where a film that grows is crowded and rough. Energies are electronic, with no zero-point energy unless they say so. The slab is Ta48N48, with its lowest 56 atoms held, in a cell of 1.12 nm² by 25 Å, with a dipole correction. Its k-mesh is 2×2 shifted for structures and 3×3 shifted for energies, which are extrapolated from a Gaussian smearing of 0.2 eV. Each energy had a search for lower electronic states. rev-vdW-DF2's also tested for a magnet, and the other methods have spin only where it found one. Free molecules and solids were relaxed in rev-vdW-DF2 too, in cells and meshes of their own, and each method has one cutoff for them and the slab. Atoms count as bonded within 1.22 times the sum of their covalent radii plus 0.1 Å, and hollows of different stacking aren't told apart. Wavenumbers are with the slab held still, so by the reduced mass the stretch of a bond to one of its atoms is too low, by up to about half where that atom is much the lighter.", "search": "The learned potential PET-MAD relaxed 112 starts, which were made by docking it at random sites. It then tried 64 changes to the lowest. Another learned potential relaxed 144 more starts. DFT relaxed 5 of the proposed structures.", "known_errors": ["Against 9 binding energies of H, O and small molecules on Ru, Rh and Ir, derived from measurements, the mean absolute error was 0.33 eV (29% of the mean size) in rev-vdW-DF2, 0.49 (43%) in r²SCAN+rVV10, 0.33 (29%) in optB88-vdW and 0.29 (25%) in RPBE. In rev-vdW-DF2, all of them were too strong. RPBE's error is mostly that of NH₃ and two alkanes, which it binds too weakly or not at all. In rev-vdW-DF2, 7 differences between them of over 0.2 eV (0.61 on average) were 25% off, and 100% had the right sign. So rev-vdW-DF2 missed our pass mark (0.2 eV and 25%, with differences under 50% off and 85% right in sign). Trends between faces are barely tested. No measured case had a halogen, a precursor or a large ligand, or was on Mo or a compound.", "A random 75 early fragments were searched again, about three times as hard and from another seed. In rev-vdW-DF2 that found a state over 0.1 eV lower (3% of a mean formation energy) in 6 of them, by at most 0.8 eV. The larger ones among them had had about 50 to 65 starts on PET-MAD, where later ones have 112."], "formation_energy_eV": {"reaction": "3 CH4(g) → CH3CC* + 4.5 H2(g)", "rev-vdW-DF2": 2.26, "r²SCAN+rVV10": 2.5, "optB88-vdW": 2.24, "RPBE": 3.33, "range": "1.09 eV, 42% of their mean size (0.26 eV without RPBE)", "signs": "agree"}, "in_rev-vdW-DF2": {"bonded": "C to 3 Ta (×2); C to 1 Ta", "bonds_to_the_slab_Å": {"C1–Ta(s)": [2.12, 2.24, 2.42], "C2–Ta(s)": [2.18, 2.49, 2.55], "C3–Ta(s)": [2.68]}, "own_bonds_Å": {"C1–C2": 1.37, "C2–C3": 1.51, "C3–H4": 1.1, "C3–H5": 1.1, "C3–H6": 1.13}, "bader_charge_e": -1.42, "bader_charges_e": {"C1": -0.84, "C2": -0.63, "C3": -0.0, "H4": 0.05, "H5": 0.05, "H6": -0.05}, "work_function_eV": {"clean": 4.28, "with_it": 4.1}, "d_band_centre_of_the_bonded_atoms_when_clean_eV": 0.9, "largest_move_of_a_slab_atom_Å": 0.17, "wavenumbers_cm-1": "118 176 291 313 334 407 460 596 888 943 1026 1349 1354 1377 1461 2676 2945 3009", "poses_and_their_eV_above_it_on_the_structures_mesh": [["C to 3 Ta (×2); C to 1 Ta", 0.0], ["C to 3 Ta; C to 2 Ta", 0.08], ["C to 3 Ta; C to 1 Ta", 0.1], ["C to 3 Ta (×2); C to 1 Ta; H to 1 Ta", 0.16]], "structure_Å": "C1 0.00 0.00 0.48; C2 0.18 1.35 0.69; C3 0.21 2.16 1.96; H4 1.13 2.00 2.55; H5 -0.68 1.94 2.57; H6 0.17 3.27 1.78; Ta(s) 1.67 0.59 -1.16; Ta(s) -1.74 0.58 -0.81; Ta(s) 0.36 -1.85 -0.48; Ta(s) 0.34 3.16 -0.52"}, "run_times": ["a search for a fragment's poses with the learned potential PET-MAD (102 atoms): 498 s on 16 vCPUs (AMD EPYC).", "relaxations with a learned potential, and not DFT (102 atoms): 15 s on one shared H100.", "rev-vdW-DF2 relaxation of a slab, 6 runs (96 to 102 atoms): 72 to 387 s each on 16 vCPUs (AMD EPYC, Intel Xeon).", "rev-vdW-DF2 single point on a slab, with a search for lower electronic states, 4 runs (96 to 102 atoms): 51 to 1,028 s each on 16 vCPUs (AMD EPYC, Intel Xeon).", "r²SCAN+rVV10 single point on a slab, with a search for lower electronic states, 2 runs (96 to 102 atoms): 514 to 531 s each on 16 vCPUs (Intel Xeon).", "optB88-vdW single point on a slab, with a search for lower electronic states, 2 runs (96 to 102 atoms): 78 to 370 s each on 16 vCPUs (AMD EPYC, Intel Xeon).", "RPBE single point on a slab, with a search for lower electronic states, 2 runs (96 to 102 atoms): 95 to 153 s each on 16 vCPUs (Intel Xeon).", "rev-vdW-DF2 force constants of an adsorbate by finite differences in the DFT code (102 atoms): 2,978 s on 16 vCPUs (Intel Xeon)."]}